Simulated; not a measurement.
{"formula": "Na3LiHf2Se6", "space_group": "C2/m", "property": "orbital make-up of the electronic states", "method": {"name": "r²SCAN, with Löwdin's projections of the states", "program": "our DFT code", "known_error": "In our tests on 61 crystals, our DFT code and VASP agreed within 0.05 eV on a centre and 1 point on a share nine times in ten, but another choice of orbitals often changes a share by 10 to 60% of itself, and typically moves a centre by 0.1 eV, or by 0.3 for an early metal's d and 0.7 for a metal's p."}, "notes": ["Our DFT code projects the states on free atoms' orbitals, made orthogonal by Löwdin's method, and our own script averages over energy, so counts and shares are approximate.", "A shell's centre is the mean energy of the middle 80% of its filled states, over all its element's atoms, and its marks are the means around their 10% and 90% points. Its count includes its share of the bonds, so a formally empty shell has one too.", "Energies are from the valence-band top, and states are counted down to −17 eV. A shell may have gaps between its marks, so its centre is a mean and needn't be a level. Weight in a distant band can pull a mark far out, and the centre too.", "The shares of the highest filled and the lowest empty state are means over any states that are degenerate with them. Those within 0.3 eV can differ, since a flatter band nearby can outweigh that state.", "The rest of the states lies in shells that aren't named, such as most elements' outer s, or in no orbital, as between the atoms. Most metals' empty p shells aren't projected on, so their neighbours' counts and shares take in part of that weight.", "These states are calculated without spin–orbit coupling, which would split Hf 5d and Se 4p.", "The remaining notes are on the crystal's structure and ground state.", "The gap in r²SCAN is typically 20 to 30% too narrow, by our tests.", "With spin–orbit coupling a gap in r²SCAN is usually too narrow, so it needn't be nearer the real one than the gap without."], "values": {"filled_shells": {"Hf 5d": {"electrons_per_atom": 2.6, "centre_eV": null, "lower_mark_eV": null, "upper_mark_eV": -1.4}, "Se 4p": {"electrons_per_atom": 4.9, "centre_eV": -2.06, "lower_mark_eV": -3.7, "upper_mark_eV": -0.6}}, "shares_within_0.3_eV_of_the_valence_band_top_percent": {"Se 4p": 96, "Hf 5d": 2, "the rest": 2}, "shares_within_0.3_eV_of_the_conduction_band_bottom_percent": {"Hf 5d": 73, "Se 4p": 14, "the rest": 13}, "shares_of_the_highest_filled_state_percent": {"Se 4p": 98, "Hf 5d": 1, "the rest": 1}, "shares_of_the_lowest_empty_state_percent": {"Hf 5d": 73, "Se 4p": 11, "the rest": 16}}, "structure": {"cell": {"a": 6.805, "b": 11.792, "c": 7.219, "beta": 108.37}, "sites": [["Na", "2a", 0, 0, 0], ["Na", "4g", 0, 0.3387, 0], ["Li", "2d", 0, 0.5, 0.5], ["Hf", "4h", 0, 0.1677, 0.5], ["Se", "4i", 0.225, 0, 0.7192], ["Se", "8j", 0.2481, 0.3257, 0.7202]], "relaxed_in": "r²SCAN", "starting_structure": "a calculated one from the Alexandria database"}, "ground_state": {"method": "r²SCAN", "program": "our DFT code", "energy_above_hull_meV_per_atom": 0, "magnetic_order": "none"}, "notes_on_the_results": {"notes": ["Part of Hf 5d lies far down, among the s bands, which pull its lower mark down to −10.3 eV, and can pull its centre too, which comes out at −3.24 eV, so neither is given as a value."]}, "run_times": {"this_property": ["Our DFT code, r²SCAN single point with density of states (12 atoms, 100 k-points, 800-point k-mesh for the density of states): 53 s on 16 vCPUs (Intel Xeon)."]}}